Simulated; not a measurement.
{"formula": "SrCaN2", "space_group": "C2/m", "property": "surface energy and band edges", "of": {"face": "(0 0 1)", "termination": "Ca, with N at 0.71 Å beneath it as cut"}, "method": {"name": "r²SCAN on a slab, with HSE06 for the band edges that are marked so", "program": "dft", "known_error": "Magnets with a gap are untested, and on ten faces of other crystals ionisation energies were on average 0.8 eV too low in r²SCAN and 0.4 eV off in HSE06, and up to 1.7 and 1.1 too low."}, "notes": ["The slab was started in the crystal's magnetic order, and no other was tried at the face.", "The band edges are the crystal's own, and leave out the face's states in the gap.", "The cut breaks 8.0 Ca–N (2.41 Å) bonds per nm², for the two new faces together.", "The slab's atoms weren't shaken in DFT, so any distortion that orders the orbitals at the face may have been missed. In our tests with a U on six faces whose ions have a choice of orbitals, shaking lowered two surface energies, by 12 and 23%.", "The slab is bare and stoichiometric. A learned potential (PET-OMat) chose its cut and starting positions, from which r²SCAN relaxed it, with its middle held. A reconstruction may have been missed.", "The remaining notes are on the crystal's structure and ground state.", "r²SCAN can choose the wrong magnetic order, or give one to a crystal that really has none."], "caution": "Some of these results are doubtful; see the notes after them.", "structure": {"cell": {"a": 13.348, "b": 3.723, "c": 6.477, "beta": 99.13}, "sites": [["Sr", "4i", 0.1387, 0, 0.3964], ["Ca", "4i", 0.3334, 0, 0.1266], ["N", "4i", 0.2593, 0, 0.7623], ["N", "4i", 0.4736, 0, 0.4119]], "relaxed_in": "r²SCAN", "starting_structure": "a calculated one, made by putting other elements into a structure from the Materials Project or the Crystallography Open Database and relaxing it with the learned potential PET-OMat", "slab": {"atoms": 48, "thickness_A": 19.2, "surface_cell": {"a": 6.93, "b": 7.45, "gamma": 74.4}}}, "values": {"surface_energy_J_per_m2": 0.68, "ionisation_energy_eV": 2.07, "electron_affinity_eV": 1.36, "ionisation_energy_hse06_eV": 2.32, "electron_affinity_hse06_eV": 1.08, "gap_at_face_eV": 0.59, "empty_surface_states_below_conduction_bottom_eV": 0.13, "tensile_surface_stress_averaged_over_directions_N_per_m": 0.6, "outer_atoms_move_out_from_slab_middle_A": {"Ca": -0.1}}, "ground_state": {"method": "r²SCAN", "program": "dft", "energy_above_hull_meV_per_atom": 5, "magnetic_order": "antiferromagnetic"}, "notes_on_the_results": {"notes": ["The lowest of the face's empty states lies only 1.49 eV under the vacuum level, and so may reach well outside the face.", "The remaining notes are on the crystal's structure and ground state.", "Where a spin is spread over several atoms, as here, the gap in r²SCAN was typically about half of HSE06's in our tests."]}, "run_times": {"this_property": ["The learned potential PET-OMat, first guess at the structure, which DFT may not use (16 atoms): 12 s on 4 vCPUs (AMD EPYC).", "The learned potential PET-OMat, screening and relaxations of candidate slabs, 3 runs (at most 96 atoms): from 62 s (1 face) to 8.1 min (14 faces) on 16 vCPUs (AMD EPYC), summing to 10 min.", "r²SCAN single point, 14 runs (spin-polarised): from 12 s (16 atoms, 120 k-points) to 9.3 min (48 atoms, 64 k-points, cell with vacuum) on 16 vCPUs, summing to 33 min.", "r²SCAN single point (16 atoms, 96 k-points, spin-polarised): 44 s on 4 vCPUs (Intel Xeon Platinum 8488C).", "r²SCAN single point, 3 runs (spin-polarised): from 3 s (16 atoms, 112 k-points) to 18 s (32 atoms, 64 k-points, cell with vacuum) on one H100 GPU, summing to 25 s.", "r²SCAN relaxation in a fixed cell, 9 runs (spin-polarised, cell with vacuum): from 42 s (32 atoms, 12 k-points, 6 steps) to 7.2 min (48 atoms, 25 k-points, 5 steps) on 16 vCPUs, summing to 29 min.", "r²SCAN relaxation in a fixed cell (32 atoms, 25 k-points, spin-polarised, cell with vacuum, 6 steps): 10 s on one H100 GPU.", "HSE06 single point with band energies (16 atoms, 3×3×3 k-mesh, bands at 6 k-points, spin-polarised): 33 s on 16 vCPUs (AMD EPYC).", "r²SCAN single point with band energies (16 atoms, 3×3×3 k-mesh, bands at 1 k-point, spin-polarised): 13 s on 4 vCPUs (AMD EPYC).", "r²SCAN single point with band energies, 3 runs (spin-polarised): from 9 s (16 atoms, 64 k-points, bands at 1 k-point) to 6.8 min (48 atoms, 16 k-points, bands at 20 k-points, cell with vacuum) on 16 vCPUs (AMD EPYC), summing to 8.8 min.", "HSE06 single point, 4 runs (32 atoms, spin-polarised, cell with vacuum): from 97 s (6 k-points) to 4.2 min (9 k-points) on 16 vCPUs, summing to 12 min.", "Together these used 25 vCPU-hours and 35 s of an H100.", "These runs were for 4 cuts of its faces together."]}}